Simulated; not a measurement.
{"formula": "LiRhSn4", "space_group": "I4/mcm", "property": "Seebeck coefficient against doping and temperature", "of": {"carriers": "holes"}, "method": {"name": "Boltzmann equation at a constant relaxation time, on HSE06's bands with spin–orbit coupling, as our own script fitted them to its levels and r²SCAN's", "program": "The DFT code and BoltzTraP2 26.3.1", "known_error": "In our tests on five undoped semimetals at 300 K, it had the wrong sign in two, and missed the measured coefficients by 8 to 79 μV/K, while it gave another, Fe₂VAl, a false gap of about 1 eV. In later tests with the DFT code on ScAs and WSi₂, whose bands overlap by over 1 eV, it had the right signs, and missed their small coefficients by up to 7 μV/K. Our only test on a doped crystal whose bands overlap by over 0.1 eV in r²SCAN was Cu₃SbSe₄, which is really a semiconductor, and there it missed measured coefficients by up to 370 μV/K."}, "notes": ["Each mass is that of one parabolic band with as many holes and the same conductivity or Seebeck coefficient. Those are of the holes alone, and count the undoped crystal's own among them.", "The values without an axis are for grains of all orientations side by side.", "While one sign of carrier conducts, the coefficient depends on how the relaxation time changes with energy, and not on its length. The second set of values has scattering in proportion to the density of states, which in doped crystals missed measurements by more, nearly always falling short, and sometimes had the wrong sign. Among undoped semimetals it had the measured sign in CoSi, NbP, NbAs, TaAs and ScAs, but on r²SCAN's bands not in Fe₂VAl.", "Doping only moves the Fermi level in the static crystal's bands, which is crude at 10²¹ per cm³. Phonon drag and polarons are left out, and whether the crystal can be so doped or so heated isn't calculated."], "caution": "Some of these results are doubtful; see the notes after them.", "structure": {"cell": {"a": 6.639, "c": 11.406}, "sites": [["Li", "4c", 0, 0, 0], ["Rh", "4a", 0, 0, 0.25], ["Sn", "16l", 0.1594, 0.6594, 0.1362]], "relaxed_in": "r²SCAN", "starting_structure": "a measured one from the Crystallography Open Database"}, "values": {"seebeck_coefficient_microvolt_per_K": null}, "ground_state": {"method": "r²SCAN", "program": "dft", "energy_above_hull_meV_per_atom": 0, "magnetic_order": "none"}, "notes_on_the_results": {"notes": ["The interpolation misses further points by about 15 meV and puts a band edge 48 meV beyond every calculated level, which is more than our check allows. So the figures are only a guide, and aren't counted as this crystal's values.", "The bands are r²SCAN's, corrected by a fit to HSE06's own levels at 47 k-points. Near the edges the fit misses a point that is left out of it by about 16 meV, on average.", "The bands have an overlap of 0.75 eV, against an overlap of 0.66 eV in r²SCAN with spin–orbit coupling. A narrow gap or an overlap can change much with the method, and these results with it. HSE06 was made self-consistent on a thin k-mesh, which can widen a narrow gap by about 0.05 eV.", "Within 0.3 eV of their top, the valence bands have maxima at a point near k = (0.64, 0.36, 0) (4 valleys). Here k is in the reciprocal axes of the conventional cell. Valleys with a barrier of under 15 meV between them count as one.", "BoltzTraP2 interpolated the bands from 636 k-points that symmetry leaves distinct, and misses further points in and around the overlap by about 15 meV.", "If the real crystal has a gap, even HSE06 may leave it too narrow or closed, since the structure was relaxed without one, which can move the bonds that set it.", "The undoped crystal's own electrons and holes change the coefficient by 10 μV/K or more up to 10²¹ per cm³ at 300 K, up to 10²¹ at 600 K and up to 10²¹ at 900 K, and the second set's often at heavier doping and lower temperature too. Those values, of which some even have their sign reversed, hang on the overlap, and on giving electrons and holes the same relaxation time.", "The undoped values hang on the overlap, and the coefficient above all on the assumption that electrons and holes have the same relaxation time.", "The highest power factor is sought among the dopings of 10¹⁷ to 10²¹ per cm³ that give the coefficient the carriers' own sign, and leave the Fermi level within 0.5 eV of the overlap. At 300, 600 and 900 K it is still rising at one of those limits. At 300, 600 and 900 K its coefficient is under 100 μV/K in size, so the carriers' own conduction of heat would leave a poor thermoelectric."]}, "run_times": {"this_property": ["r²SCAN+SOC single point with band energies, 13 runs (12 atoms, 200 k-points): from 13 s (bands at 5 k-points) to 45 s (bands at 88 k-points) on 16 vCPUs, summing to 6.8 min.", "Gaussian-process model of a hybrid's correction to the bands, 4 runs: 2 s each on 4 vCPUs (Intel Xeon), summing to 8 s.", "HSE06+SOC single point with band energies, 3 runs (12 atoms, 16 k-points, light settings): from 1.9 min to 2.7 min (both of those: bands at 12 k-points) on 16 vCPUs (AMD EPYC), summing to 7.2 min.", "BoltzTraP2, band interpolation and Boltzmann transport (12 atoms, 11 bands, 636 irreducible k-points): 12 s on 4 vCPUs (Intel Xeon).", "BoltzTraP2, band interpolation and search for valleys (12 atoms, 11 bands, 636 irreducible k-points): 9 s on 4 vCPUs (Intel Xeon).", "Together these used 3.8 vCPU-hours."]}}